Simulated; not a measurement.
{"formula": "K3YU2Se6", "space_group": "C2/m", "property": "altermagnetism and spin splitting", "method": {"name": "r²SCAN+rVV10", "program": "dft", "known_error": "Its classing of a given order agreed with a second analysis for all 137 antiferromagnets in our tests, so it is as sure as the calculated order and structure."}, "notes": ["These values belong to the calculated collinear order, which may well not be the real one, and another order would have others.", "The values leave out spin–orbit coupling.", "The remaining notes are on the crystal's structure and ground state.", "A partly filled 5f shell has several states in r²SCAN, and a calculation can end in one that is up to 0.1 eV per atom above the lowest, with another gap and another ranking of the magnetic orders.", "The moments on uranium are the spins alone, without the orbital moment, which opposes the spin and is usually as large or larger. The real moments on uranium, and their order, may be quite different, or they may vanish.", "r²SCAN puts the filled 5f levels of uranium too high and the empty ones too low, so the real gap may be much wider than r²SCAN's.", "The ground state's band edges weren't searched for again with spin–orbit coupling, so its gap with that may be too wide. The ground state's two gaps alone don't show whether spin–orbit coupling has inverted the bands.", "With spin–orbit coupling a gap in r²SCAN+rVV10 is usually too narrow, unless the bands are inverted, so it needn't be nearer the real one than the gap without.", "r²SCAN+rVV10 can choose the wrong magnetic order, or give one to a crystal that really has none."], "structure": {"cell": {"a": 7.394, "b": 12.806, "c": 7.962, "beta": 108.04}, "sites": [["K", "2a", 0, 0, 0], ["K", "4g", 0, 0.3321, 0], ["Y", "2d", 0, 0.5, 0.5], ["U", "4h", 0, 0.1665, 0.5], ["Se", "4i", 0.2449, 0, 0.7122], ["Se", "8j", 0.2336, 0.337, 0.712]], "relaxed_in": "r²SCAN+rVV10", "starting_structure": "a calculated one from the Alexandria database"}, "values": {"is_altermagnet": false, "largest_spin_moment_within_a_sphere_μB": 2.67}, "ground_state": {"method": "r²SCAN+rVV10", "program": "dft", "energy_above_hull_meV_per_atom": 4, "magnetic_order": "antiferromagnetic"}, "notes_on_the_results": {"notes": ["In the calculated order, spins are opposed in 1/3 of the U–U pairs at 4.27 Å. The real crystal's pattern can be another.", "It isn't an altermagnet, since a translation takes one spin's atoms to the other's, which makes the two spins' bands the same at every k-point. None of the orders that were searched is one."]}}